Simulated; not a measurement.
{"formula": "ScBi2", "space_group": "I4/mmm", "property": "relaxed structure and formation energy", "method": {"name": "r²SCAN+rVV10", "program": "dft", "known_error": "On layered crystals in our tests, it missed measured formation enthalpies by 0.08 eV per atom and volumes by 1.9% on average. Its competing phases and elements may have used any of our builds. Put on one zero, their energies agreed within 0.13 meV per atom in nine of ten, but about one magnetic run in fifty ended in another state."}, "notes": ["A learned potential took the relaxation's first steps, and DFT finished it. No distortion of lower symmetry was looked for, except any that an order of spins or orbitals brings, so the crystal may be unstable against one.", "The values with spin–orbit coupling rest on a further run, with no atom moved. All the others leave it out.", "The hull is built from a list of measured and predicted phases of these elements, in the same method. Most of those were relaxed by a learned potential and then loosely by DFT, which in a few left the potential's cell as it was.", "In our tests the cohesive energies of 22 transition metals missed by 0.4 eV per atom on average, and a compound carries its elements' errors in proportion.", "Without spin–orbit coupling, which lowers free atoms of Tl, Pb, Bi and Po, the cohesive energy is too high.", "The states at the Fermi level are averaged over about 0.1 eV.", "The formation energy is relative to hcp Sc (ferromagnetic in r²SCAN+rVV10, unlike the real metal; the moments lower that metal by about 40 meV per Sc atom) and rhombohedral Bi.", "Our list of phases has no other structure of this formula, so none was compared."], "values": {"formation_energy_eV_per_atom": -0.442, "energy_above_hull_meV_per_atom": 134, "cohesive_energy_eV_per_atom": 3.54, "band_gap_eV": 0.0, "states_at_fermi_level_per_eV_per_atom": 0.38, "unenhanced_sommerfeld_coefficient_mJ_per_K2_per_mol_of_atoms": 0.9, "density_g_per_cm3": 9.24, "volume_Å3_per_atom": 27.73, "magnetic_order": "none", "formation_energy_with_spin_orbit_eV_per_atom": -0.433, "band_gap_with_spin_orbit_eV": 0.0, "states_at_fermi_level_with_spin_orbit_per_eV_per_atom": 0.39, "dimensions_of_bonding": 2, "is_polar": false, "nearest_neighbours_Å": {"Bi–Bi": 3.07, "Sc–Bi": 3.15}, "neighbours": {"Sc": "10 Bi (8 at 3.15 and 2 at 3.98 Å) and 4 Sc at 3.88 Å", "Bi": "9 Bi (1 at 3.07, 4 at 3.68 and 4 at 3.88 Å) and 5 Sc (4 at 3.15 and 1 at 3.98 Å)"}, "lowest_mixture_of_other_formulas": [{"formula": "ScBi", "space_group": "P6_3/mmc", "share_of_atoms": 0.667, "formation_energy_eV_per_atom": -0.864, "structure_is_from": "our own calculations"}, {"formula": "Bi", "share_of_atoms": 0.333}], "energy_above_that_mixture_meV_per_atom": 134}, "structure": {"cell": {"a": 3.882, "c": 11.04}, "sites": [["Sc", "2a", 0, 0, 0], ["Bi", "4e", 0, 0, 0.3608]], "relaxed_in": "r²SCAN+rVV10", "before_relaxation": {"source": "a calculated one from the Alexandria database", "space_group": "I4/mmm", "cell": {"a": 3.924, "c": 10.904}, "sites": [["Sc", "2a", 0, 0, 0], ["Bi", "4e", 0, 0, 0.3561]]}}, "notes_on_the_results": {"notes": ["The strongest bonds, judged by their lengths, form layers, and the shortest contact between those is Bi–Bi at 3.68 Å.", "No lower state came from starting with parallel or opposed spins."]}, "run_times": {"relaxation_and_ground_state": ["The learned potential PET-MAD, first guess at the structure, which DFT may not use (3 atoms): 12 s on 4 vCPUs (AMD EPYC).", "r²SCAN+rVV10 single point, 9 runs: from 3 s (3 atoms, 400 k-points, light settings) to 24 s (3 atoms, 100 k-points, spin-polarised) on 4 vCPUs (Intel Xeon), summing to 69 s.", "r²SCAN+rVV10 single point (6 atoms, 288 k-points, spin-polarised, light settings): 10 s on 16 vCPUs (Intel Xeon).", "r²SCAN+rVV10 relaxation (3 atoms, 512 k-points, 7 steps): 10 s on 4 vCPUs (Intel Xeon).", "r²SCAN+rVV10 relaxation (3 atoms, 2,700 k-points, 6 steps): 35 s on 16 vCPUs (Intel Xeon).", "r²SCAN+rVV10 single point with band energies (3 atoms, 512 k-points, bands at 210 k-points): 11 s on 4 vCPUs (Intel Xeon).", "r²SCAN+rVV10 single point with density of states (3 atoms, 1,728 k-points): 14 s on 4 vCPUs (Intel Xeon).", "r²SCAN+rVV10+SOC single point with density of states (3 atoms, 1,728 k-points): 23 s on 16 vCPUs (Intel Xeon).", "Together these used 26 vCPU-minutes."]}}